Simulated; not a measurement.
{"material": "amorphous Si₀.₉Mg₀.₁O₁.₉ on SiGe₃", "family": "amorphous insulators on silicon, germanium and other cubic channels", "design": {"channel": "SiGe3", "host": "Si", "guest": "Mg", "share": 0.1, "nitrogen": 0}, "what": "one periodic stack of amorphous Si₀.₉Mg₀.₁O₁.₉ and SiGe₃(001), with two interfaces", "formula": "Mg5Ge64O107Si67", "method": "A stack is periodic, with two abrupt interfaces on SiGe₃(001), and has no native oxide, interlayer, hydrogen or fixed charge. The insulator has just enough extra anions to take the electrons of the faces' cut bonds. The channel is an unstrained, ordered cell of eight atoms, and not a random alloy. The insulator was melted and quenched between the faces by the learned potential PET-MAD, with every mass set to 25 u, under restraints that keep the channel whole, its back bonds free of anions, the anions apart and the film unpolarised. Then r²SCAN relaxed it for up to about eight steps at one k-point, with the channel's inner planes held, and lined up the two sides by the potentials at their atoms. The insulator's edges are medians over 6 cells of the glass alone, which PET-MAD quenched and r²SCAN relaxed. They are from PBE0 with 1/ε∞ of exact exchange, in one snapshot of PET-MAD's zero-point and 300 K vibrations. The channel's edges are HSE06's at r²SCAN's lattice, with the valence edge raised as spin–orbit coupling raises r²SCAN's. The code is our DFT code, but for the channel's lattice and spin–orbit shift and the glass's ε∞, which are VASP's.", "check_against_measurements": {"summary": "This method failed its check, against internal photoemission from one group on 12 channels and photoemission from seven groups on silicon. Between channels, a change in the insulator's conduction edge over the channel's valence edge was 0.68 eV off (root mean square), where 0.5 was allowed and predicting no change gives 0.70. A change of insulator was 0.69 eV off for electrons, against 0.64, and 0.87 for holes, against 0.92. Without silica, both were about twice as far off as predicting no change. Against internal photoemission, the conduction edges of insulators other than silica lay 0.5 eV too low on silicon, on average, and 0.5 eV too high on germanium. Barriers for holes were 0.7 eV too high on average, and Al₂O₃'s and HfO₂'s on silicon 0.9 to 2.3 eV too high. Nine of the alloy channels weren't compared, SiGe among them. The channel's gap, which the barrier for electrons subtracts, is unchecked, as are the density, the permittivity and the bonds.", "properties": {}}, "caveats": ["The potential feels no long-range field, and it sets where the ions near the interface end up, and so the interface's dipole. Melting eight pairs again in r²SCAN moved their mean barriers by up to 0.7 eV, and the standard errors leave that out.", "A stack has a gap if r²SCAN gives it over 0.3 eV at its one k-point. The others are averaged in, and the mean is unsound if they are the majority.", "By our own rule, a cell is partly crystallised if its cations' strongest Bragg peak is over half a perfect crystal's. Glassy ones have 0.15 to 0.4 of it, and some lie between.", "The hybrid's gaps of these glasses can miss those of real films by about 2 eV either way. Silica's is 9.9 eV against a measured 8.9 (Afanas'ev and Stesmans, 2000)."], "this_stack": {"electron_barrier_ev": 3.812, "hole_barrier_ev": 4.24, "r2scan_gap_at_one_k_point_ev": 0.687}, "mean_of_all_stacks": {"electron_barrier_ev": 3.757, "hole_barrier_ev": 4.295, "percent_with_a_gap": 50.0}, "partly_crystallised": false, "strongest_bragg_peak_of_the_cations": 0.176, "mean_atom_of_the_channel_faces": {"bonds_to_insulator_anions": 2.0, "bonds_to_insulator_cations": 0.0, "bonds_along_the_face": 0.0, "share_with_under_four_bonds": 0.125}, "largest_force_left_ev_angstrom": 0.11, "quench_ps": 13.8, "structure_from_learned_potential": {"lattice_angstrom": [[11.229, 0.0, 0.0], [0.0, 11.229, 0.0], [0.0, 0.0, 35.125]], "sites_fractional": [["Ge", 0.0126, 0.0062, 0.3902], ["Ge", 0.2325, 0.2011, 0.4039], ["Ge", 0.9939, 0.4918, 0.3967], ["Ge", 0.2537, 0.7608, 0.4108], ["Ge", 0.4803, 0.9782, 0.3903], ["Ge", 0.7769, 0.2889, 0.3998], ["Ge", 0.5011, 0.5214, 0.3925], ["Ge", 0.8056, 0.7974, 0.399], ["Ge", 0.3622, 0.1172, 0.3543], ["Ge", 0.3645, 0.6413, 0.3566], ["Ge", 0.8735, 0.1363, 0.3587], ["Ge", 0.8803, 0.6317, 0.3587], ["Si", 0.1393, 0.3701, 0.3639], ["Si", 0.1373, 0.8703, 0.3582], ["Si", 0.6311, 0.3859, 0.3592], ["Si", 0.6399, 0.8748, 0.3592], ["Si", 0.2446, 0.9929, 0.3168], ["Si", 0.2504, 0.4984, 0.3212], ["Si", 0.7507, 0.0059, 0.3203], ["Si", 0.7518, 0.5055, 0.3199], ["Ge", 0.008, 0.2576, 0.3209], ["Ge", 0.0073, 0.7528, 0.3193], ["Ge", 0.5032, 0.2532, 0.3214], ["Ge", 0.5073, 0.7548, 0.3196], ["Ge", 0.1264, 0.1236, 0.2797], ["Ge", 0.3736, 0.3764, 0.2797], ["Ge", 0.1264, 0.6236, 0.2797], ["Ge", 0.3736, 0.8764, 0.2797], ["Ge", 0.6264, 0.1236, 0.2797], ["Ge", 0.8736, 0.3764, 0.2797], ["Ge", 0.6264, 0.6236, 0.2797], ["Ge", 0.8736, 0.8764, 0.2797], ["Ge", 0.0014, 0.9986, 0.2389], ["Ge", 0.2486, 0.2514, 0.2389], ["Ge", 0.0014, 0.4986, 0.2389], ["Ge", 0.2486, 0.7514, 0.2389], ["Ge", 0.5014, 0.9986, 0.2389], ["Ge", 0.7486, 0.2514, 0.2389], ["Ge", 0.5014, 0.4986, 0.2389], ["Ge", 0.7486, 0.7514, 0.2389], ["Ge", 0.3736, 0.1236, 0.1989], ["Ge", 0.3736, 0.6236, 0.1989], ["Ge", 0.8736, 0.1236, 0.1989], ["Ge", 0.8736, 0.6236, 0.1989], ["Si", 0.1264, 0.3764, 0.1989], ["Si", 0.1264, 0.8764, 0.1989], ["Si", 0.6264, 0.3764, 0.1989], ["Si", 0.6264, 0.8764, 0.1989], ["Si", 0.2486, 0.9986, 0.1598], ["Si", 0.2486, 0.4986, 0.1598], ["Si", 0.7486, 0.9986, 0.1598], ["Si", 0.7486, 0.4986, 0.1598], ["Ge", 0.0014, 0.2514, 0.1598], ["Ge", 0.0014, 0.7514, 0.1598], ["Ge", 0.5014, 0.2514, 0.1598], ["Ge", 0.5014, 0.7514, 0.1598], ["Ge", 0.1264, 0.1236, 0.1199], ["Ge", 0.3736, 0.3764, 0.1199], ["Ge", 0.1264, 0.6236, 0.1199], ["Ge", 0.3736, 0.8764, 0.1199], ["Ge", 0.6264, 0.1236, 0.1199], ["Ge", 0.8736, 0.3764, 0.1199], ["Ge", 0.6264, 0.6236, 0.1199], ["Ge", 0.8736, 0.8764, 0.1199], ["Ge", 0.006, 0.9936, 0.0806], ["Ge", 0.2519, 0.2495, 0.0771], ["Ge", 0.9973, 0.5072, 0.0776], ["Ge", 0.2556, 0.7428, 0.0796], ["Ge", 0.5017, 0.9978, 0.0782], ["Ge", 0.7548, 0.2514, 0.0755], ["Ge", 0.5057, 0.4961, 0.0767], ["Ge", 0.7454, 0.751, 0.0778], ["Ge", 0.3651, 0.1112, 0.0358], ["Ge", 0.3511, 0.5914, 0.0376], ["Ge", 0.9232, 0.1443, 0.0392], ["Ge", 0.8592, 0.6239, 0.0351], ["Si", 0.1509, 0.4163, 0.0397], ["Si", 0.1309, 0.8708, 0.0424], ["Si", 0.6312, 0.3784, 0.0336], ["Si", 0.6312, 0.8783, 0.0368], ["Si", 0.2558, 0.963, 0.9979], ["Si", 0.1561, 0.512, 0.9786], ["Si", 0.7318, 0.0156, 0.9936], ["Si", 0.768, 0.4786, 0.991], ["Ge", 0.1172, 0.2233, 0.0127], ["Ge", 0.9997, 0.7575, 0.0006], ["Ge", 0.5279, 0.2097, 0.0005], ["Ge", 0.4639, 0.7621, 0.0117], ["Si", 0.265, 0.6214, 0.9124], ["Mg", 0.3193, 0.3556, 0.8812], ["O", 0.1718, 0.2151, 0.5826], ["O", 0.7251, 0.1391, 0.7092], ["O", 0.717, 0.5416, 0.9523], ["O", 0.9297, 0.9726, 0.821], ["O", 0.5857, 0.9475, 0.7221], ["Si", 0.6385, 0.3251, 0.7941], ["Si", 0.4472, 0.1305, 0.4602], ["O", 0.1834, 0.7436, 0.5824], ["Si", 0.0956, 0.5362, 0.4772], ["Si", 0.0067, 0.1431, 0.6514], ["O", 0.0052, 0.2741, 0.6311], ["O", 0.0856, 0.4158, 0.9521], ["Si", 0.3428, 0.5092, 0.4572], ["O", 0.2902, 0.1534, 0.7053], ["O", 0.5298, 0.0813, 0.4248], ["Mg", 0.1398, 0.5932, 0.5638], ["O", 0.4776, 0.2977, 0.878], ["O", 0.8973, 0.0679, 0.6316], ["O", 0.3804, 0.8753, 0.4225], ["O", 0.8083, 0.8581, 0.6092], ["Si", 0.9492, 0.4267, 0.7302], ["O", 0.5896, 0.5367, 0.6943], ["Si", 0.6587, 0.5224, 0.5878], ["O", 0.6163, 0.7315, 0.9234], ["Si", 0.0543, 0.2996, 0.5877], ["Si", 0.5577, 0.4229, 0.6658], ["O", 0.8985, 0.1245, 0.7653], ["Si", 0.2313, 0.05, 0.732], ["O", 0.8933, 0.6694, 0.6444], ["O", 0.157, 0.9317, 0.8279], ["O", 0.8498, 0.0385, 0.5595], ["Si", 0.1532, 0.878, 0.5718], ["Si", 0.4938, 0.8012, 0.9085], ["O", 0.0546, 0.5791, 0.4345], ["O", 0.3444, 0.1628, 0.632], ["O", 0.5803, 0.4668, 0.6232], ["O", 0.6804, 0.7441, 0.6659], ["O", 0.7482, 0.5887, 0.8054], ["O", 0.6082, 0.1009, 0.8862], ["Si", 0.0075, 0.179, 0.7403], ["O", 0.0712, 0.4382, 0.5769], ["O", 0.8914, 0.4036, 0.9113], ["O", 0.1126, 0.1026, 0.4168], ["O", 0.8692, 0.3723, 0.9823], ["Si", 0.9353, 0.6398, 0.6879], ["O", 0.9861, 0.8262, 0.9515], ["Si", 0.6662, 0.2647, 0.4852], ["O", 0.5043, 0.1362, 0.6897], ["O", 0.0303, 0.7403, 0.7019], ["O", 0.5093, 0.836, 0.8644], ["O", 0.1309, 0.0802, 0.6422], ["O", 0.5168, 0.1603, 0.9523], ["O", 0.5321, 0.209, 0.487], ["Si", 0.9605, 0.3481, 0.9466], ["Si", 0.3901, 0.2037, 0.6746], ["O", 0.1475, 0.6506, 0.5046], ["O", 0.993, 0.8276, 0.8751], ["O", 0.9699, 0.9114, 0.7473], ["Si", 0.5945, 0.232, 0.8655], ["Si", 0.8141, 0.1796, 0.556], ["O", 0.6956, 0.6594, 0.5983], ["O", 0.6734, 0.5682, 0.8755], ["O", 0.7586, 0.9231, 0.771], ["Si", 0.6342, 0.8667, 0.7563], ["O", 0.1613, 0.8164, 0.4498], ["O", 0.5551, 0.5221, 0.5549], ["O", 0.5761, 0.4383, 0.815], ["O", 0.7154, 0.2418, 0.4426], ["O", 0.8616, 0.6741, 0.9114], ["O", 0.2156, 0.4535, 0.4704], ["O", 0.5466, 0.8727, 0.7921], ["O", 0.3404, 0.7952, 0.4965], ["O", 0.4935, 0.9323, 0.9286], ["O", 0.7656, 0.747, 0.4446], ["Si", 0.6286, 0.5637, 0.8309], ["Si", 0.8588, 0.3479, 0.8702], ["Si", 0.0574, 0.1919, 0.889], ["O", 0.6575, 0.0167, 0.6504], ["Si", 0.8451, 0.4822, 0.802], ["O", 0.6021, 0.2096, 0.8186], ["O", 0.1819, 0.2503, 0.8839], ["O", 0.8772, 0.0385, 0.9964], ["O", 0.6649, 0.1296, 0.0119], ["Mg", 0.9081, 0.4313, 0.5436], ["O", 0.9442, 0.258, 0.5581], ["O", 0.6295, 0.7308, 0.7397], ["O", 0.3152, 0.6411, 0.44], ["O", 0.7805, 0.3543, 0.7939], ["O", 0.7639, 0.2073, 0.5134], ["O", 0.4087, 0.4332, 0.4233], ["O", 0.66, 0.3192, 0.6727], ["Si", 0.1945, 0.7884, 0.4941], ["Si", 0.7076, 0.2807, 0.7154], ["O", 0.7014, 0.0066, 0.9486], ["O", 0.4312, 0.3476, 0.6722], ["O", 0.1418, 0.8814, 0.5245], ["O", 0.9966, 0.5095, 0.6954], ["O", 0.981, 0.1496, 0.6958], ["O", 0.4329, 0.5132, 0.4928], ["O", 0.3022, 0.982, 0.7667], ["Si", 0.6724, 0.6566, 0.7028], ["O", 0.5253, 0.6553, 0.8206], ["Si", 0.2404, 0.8784, 0.7936], ["O", 0.0246, 0.9165, 0.589], ["O", 0.5569, 0.8238, 0.4654], ["O", 0.6392, 0.6298, 0.4953], ["Si", 0.4793, 0.7903, 0.8224], ["O", 0.1685, 0.9402, 0.7078], ["O", 0.1607, 0.7943, 0.7654], ["O", 0.3612, 0.8645, 0.9907], ["O", 0.3704, 0.7269, 0.9151], ["O", 0.0721, 0.625, 0.9856], ["O", 0.2715, 0.5557, 0.9552], ["O", 0.648, 0.404, 0.4944], ["O", 0.0464, 0.0438, 0.8864], ["O", 0.4127, 0.0102, 0.4837], ["O", 0.8115, 0.6255, 0.7118], ["O", 0.9931, 0.4807, 0.5011], ["Mg", 0.0122, 0.0135, 0.9497], ["O", 0.7222, 0.3051, 0.8725], ["Si", 0.8934, 0.9655, 0.5968], ["Si", 0.6342, 0.7035, 0.4566], ["O", 0.9368, 0.5089, 0.7681], ["O", 0.7755, 0.4609, 0.573], ["Si", 0.5675, 0.5135, 0.5099], ["O", 0.1238, 0.6749, 0.9101], ["O", 0.3392, 0.7964, 0.8134], ["O", 0.2453, 0.9863, 0.5854], ["O", 0.327, 0.1974, 0.4452], ["Si", 0.0826, 0.843, 0.7295], ["Si", 0.8871, 0.9834, 0.7769], ["O", 0.9971, 0.208, 0.9347], ["Si", 0.6179, 0.0486, 0.6918], ["Si", 0.7691, 0.7346, 0.629], ["O", 0.2921, 0.5246, 0.8814], ["O", 0.5824, 0.6255, 0.4212], ["Si", 0.994, 0.7411, 0.912], ["O", 0.1775, 0.0037, 0.9631], ["O", 0.1266, 0.1164, 0.7553], ["O", 0.9096, 0.9076, 0.414], ["Si", 0.5759, 0.0515, 0.9279], ["O", 0.6111, 0.3088, 0.7487], ["O", 0.8874, 0.3909, 0.4159], ["O", 0.0368, 0.3196, 0.7422], ["Mg", 0.7266, 0.1647, 0.6367], ["Si", 0.0338, 0.9436, 0.8514], ["O", 0.724, 0.2192, 0.5874], ["Si", 0.229, 0.1091, 0.6096], ["O", 0.9493, 0.238, 0.8619], ["Si", 0.4244, 0.8746, 0.4698], ["Si", 0.7204, 0.6307, 0.9148], ["O", 0.8276, 0.3576, 0.7186], ["O", 0.9006, 0.4586, 0.8434]]}, "structure_after_r2scan": {"lattice_angstrom": [[11.229, 0.0, 0.0], [0.0, 11.229, 0.0], [0.0, 0.0, 35.125]], "sites_fractional": [["Ge", 0.0045, 0.0071, 0.391], ["Ge", 0.2244, 0.1994, 0.4033], ["Ge", 0.986, 0.4877, 0.3982], ["Ge", 0.2517, 0.7675, 0.4081], ["Ge", 0.4801, 0.9824, 0.39], ["Ge", 0.769, 0.2864, 0.4003], ["Ge", 0.4964, 0.5214, 0.3935], ["Ge", 0.8019, 0.796, 0.4007], ["Ge", 0.3581, 0.1171, 0.3543], ["Ge", 0.3637, 0.6425, 0.3569], ["Ge", 0.8674, 0.1363, 0.3592], ["Ge", 0.8772, 0.6308, 0.3598], ["Si", 0.1356, 0.3716, 0.3651], ["Si", 0.1302, 0.8743, 0.3585], ["Si", 0.6267, 0.3868, 0.3603], ["Si", 0.6391, 0.8766, 0.3603], ["Si", 0.2428, 0.9915, 0.3165], ["Si", 0.2498, 0.4987, 0.3212], ["Si", 0.7497, 0.005, 0.3199], ["Si", 0.7497, 0.5044, 0.32], ["Ge", 0.0061, 0.2569, 0.3213], ["Ge", 0.005, 0.7511, 0.3193], ["Ge", 0.5018, 0.2528, 0.3213], ["Ge", 0.5072, 0.7551, 0.3197], ["Ge", 0.1264, 0.1236, 0.2797], ["Ge", 0.3736, 0.3764, 0.2797], ["Ge", 0.1264, 0.6236, 0.2797], ["Ge", 0.3736, 0.8764, 0.2797], ["Ge", 0.6264, 0.1236, 0.2797], ["Ge", 0.8736, 0.3764, 0.2797], ["Ge", 0.6264, 0.6236, 0.2797], ["Ge", 0.8736, 0.8764, 0.2797], ["Ge", 0.0014, 0.9986, 0.2389], ["Ge", 0.2486, 0.2514, 0.2389], ["Ge", 0.0014, 0.4986, 0.2389], ["Ge", 0.2486, 0.7514, 0.2389], ["Ge", 0.5014, 0.9986, 0.2389], ["Ge", 0.7486, 0.2514, 0.2389], ["Ge", 0.5014, 0.4986, 0.2389], ["Ge", 0.7486, 0.7514, 0.2389], ["Ge", 0.3736, 0.1236, 0.1989], ["Ge", 0.3736, 0.6236, 0.1989], ["Ge", 0.8736, 0.1236, 0.1989], ["Ge", 0.8736, 0.6236, 0.1989], ["Si", 0.1264, 0.3764, 0.1989], ["Si", 0.1264, 0.8764, 0.1989], ["Si", 0.6264, 0.3764, 0.1989], ["Si", 0.6264, 0.8764, 0.1989], ["Si", 0.2486, 0.9986, 0.1598], ["Si", 0.2486, 0.4986, 0.1598], ["Si", 0.7486, 0.9986, 0.1598], ["Si", 0.7486, 0.4986, 0.1598], ["Ge", 0.0014, 0.2514, 0.1598], ["Ge", 0.0014, 0.7514, 0.1598], ["Ge", 0.5014, 0.2514, 0.1598], ["Ge", 0.5014, 0.7514, 0.1598], ["Ge", 0.1264, 0.1236, 0.1199], ["Ge", 0.3736, 0.3764, 0.1199], ["Ge", 0.1264, 0.6236, 0.1199], ["Ge", 0.3736, 0.8764, 0.1199], ["Ge", 0.6264, 0.1236, 0.1199], ["Ge", 0.8736, 0.3764, 0.1199], ["Ge", 0.6264, 0.6236, 0.1199], ["Ge", 0.8736, 0.8764, 0.1199], ["Ge", 0.001, 0.9986, 0.0813], ["Ge", 0.2513, 0.2535, 0.0781], ["Ge", 0.9956, 0.5038, 0.0779], ["Ge", 0.2531, 0.7445, 0.0796], ["Ge", 0.4982, 0.9996, 0.0789], ["Ge", 0.749, 0.2514, 0.0759], ["Ge", 0.4994, 0.5012, 0.078], ["Ge", 0.7465, 0.7486, 0.0783], ["Ge", 0.3566, 0.1099, 0.0367], ["Ge", 0.349, 0.5927, 0.0363], ["Ge", 0.9091, 0.1408, 0.0386], ["Ge", 0.8557, 0.6161, 0.0353], ["Si", 0.1283, 0.388, 0.039], ["Si", 0.1234, 0.8728, 0.0445], ["Si", 0.6173, 0.3761, 0.0359], ["Si", 0.6283, 0.8764, 0.039], ["Si", 0.2485, 0.9589, 0.9994], ["Si", 0.1494, 0.5049, 0.9831], ["Si", 0.7209, 0.0087, 0.9945], ["Si", 0.7489, 0.4744, 0.9941], ["Ge", 0.0971, 0.2033, 0.0095], ["Ge", 0.0006, 0.7479, 0.0047], ["Ge", 0.5212, 0.2044, 0.0029], ["Ge", 0.4569, 0.7665, 0.0187], ["Si", 0.248, 0.6074, 0.9142], ["Mg", 0.2977, 0.3499, 0.8813], ["O", 0.1397, 0.197, 0.5867], ["O", 0.6909, 0.1315, 0.7164], ["O", 0.6975, 0.5387, 0.9557], ["O", 0.9022, 0.961, 0.8255], ["O", 0.5558, 0.9395, 0.7268], ["Si", 0.6082, 0.3175, 0.7964], ["Si", 0.4368, 0.1336, 0.4598], ["O", 0.1405, 0.7301, 0.5805], ["Si", 0.089, 0.5402, 0.4795], ["Si", 0.9774, 0.123, 0.6539], ["O", 0.977, 0.2572, 0.6362], ["O", 0.0478, 0.4356, 0.9577], ["Si", 0.3299, 0.5115, 0.456], ["O", 0.265, 0.1404, 0.7079], ["O", 0.5226, 0.0869, 0.4251], ["Mg", 0.0981, 0.578, 0.5602], ["O", 0.4539, 0.2861, 0.8811], ["O", 0.8708, 0.0526, 0.6314], ["O", 0.3802, 0.8782, 0.4214], ["O", 0.7836, 0.8448, 0.6088], ["Si", 0.9188, 0.4141, 0.7313], ["O", 0.5617, 0.5262, 0.6938], ["Si", 0.6373, 0.5082, 0.588], ["O", 0.5976, 0.7249, 0.9247], ["Si", 0.0256, 0.2852, 0.5929], ["Si", 0.5306, 0.4102, 0.6658], ["O", 0.8714, 0.1104, 0.7692], ["Si", 0.2036, 0.0377, 0.7343], ["O", 0.8676, 0.6615, 0.6468], ["O", 0.1321, 0.9264, 0.8308], ["O", 0.8082, 0.0315, 0.5603], ["Si", 0.1256, 0.8669, 0.5702], ["Si", 0.4722, 0.793, 0.9117], ["O", 0.0252, 0.5714, 0.4395], ["O", 0.3146, 0.1458, 0.6344], ["O", 0.5579, 0.4491, 0.6229], ["O", 0.6548, 0.7354, 0.667], ["O", 0.7217, 0.5781, 0.8079], ["O", 0.5871, 0.0903, 0.888], ["Si", 0.9762, 0.1623, 0.7418], ["O", 0.043, 0.4231, 0.5834], ["O", 0.8656, 0.3984, 0.913], ["O", 0.1035, 0.1047, 0.4174], ["O", 0.8419, 0.3638, 0.984], ["Si", 0.907, 0.6284, 0.6901], ["O", 0.9741, 0.8107, 0.9553], ["Si", 0.6517, 0.2702, 0.4847], ["O", 0.4774, 0.122, 0.69], ["O", 0.0011, 0.727, 0.7061], ["O", 0.4799, 0.8308, 0.8677], ["O", 0.1025, 0.0606, 0.6459], ["O", 0.5044, 0.1512, 0.9551], ["O", 0.5182, 0.215, 0.4868], ["Si", 0.9367, 0.3509, 0.9489], ["Si", 0.3623, 0.1901, 0.676], ["O", 0.1458, 0.6578, 0.5016], ["O", 0.9779, 0.8211, 0.8798], ["O", 0.9441, 0.8979, 0.7521], ["Si", 0.5703, 0.2211, 0.8676], ["Si", 0.7829, 0.1755, 0.5585], ["O", 0.6714, 0.6441, 0.6006], ["O", 0.6544, 0.557, 0.8787], ["O", 0.7321, 0.9073, 0.7749], ["Si", 0.6072, 0.8534, 0.759], ["O", 0.1602, 0.8254, 0.4475], ["O", 0.5374, 0.5122, 0.5543], ["O", 0.5493, 0.4294, 0.8189], ["O", 0.7104, 0.2402, 0.444], ["O", 0.843, 0.6658, 0.9142], ["O", 0.2036, 0.4535, 0.47], ["O", 0.521, 0.8566, 0.7952], ["O", 0.3367, 0.7967, 0.4946], ["O", 0.476, 0.9237, 0.932], ["O", 0.7613, 0.7426, 0.446], ["Si", 0.6044, 0.554, 0.8345], ["Si", 0.8336, 0.3387, 0.8723], ["Si", 0.0355, 0.1879, 0.8926], ["O", 0.6429, 0.0027, 0.6565], ["Si", 0.8176, 0.4707, 0.8035], ["O", 0.5744, 0.2008, 0.8207], ["O", 0.1594, 0.2467, 0.8864], ["O", 0.8663, 0.0278, 0.997], ["O", 0.6598, 0.1263, 0.0126], ["Mg", 0.8933, 0.4184, 0.546], ["O", 0.9165, 0.2451, 0.5628], ["O", 0.6008, 0.7195, 0.7406], ["O", 0.2967, 0.6392, 0.4372], ["O", 0.7506, 0.3439, 0.7958], ["O", 0.7428, 0.2175, 0.516], ["O", 0.4008, 0.4336, 0.4238], ["O", 0.6306, 0.3058, 0.6749], ["Si", 0.1906, 0.7935, 0.4917], ["Si", 0.6742, 0.2735, 0.7184], ["O", 0.6865, 0.9977, 0.9499], ["O", 0.404, 0.3343, 0.673], ["O", 0.1355, 0.8814, 0.5233], ["O", 0.9674, 0.4975, 0.6969], ["O", 0.9456, 0.1245, 0.6982], ["O", 0.4182, 0.5223, 0.492], ["O", 0.2746, 0.9721, 0.7696], ["Si", 0.644, 0.6462, 0.7033], ["O", 0.499, 0.645, 0.8265], ["Si", 0.2138, 0.8688, 0.7966], ["O", 0.9947, 0.915, 0.5835], ["O", 0.5547, 0.8302, 0.4651], ["O", 0.6251, 0.6365, 0.4976], ["Si", 0.4517, 0.7798, 0.8261], ["O", 0.1406, 0.9261, 0.7112], ["O", 0.134, 0.7824, 0.7693], ["O", 0.3569, 0.8627, 0.9946], ["O", 0.3508, 0.7152, 0.9194], ["O", 0.1076, 0.6373, 0.9944], ["O", 0.2591, 0.5259, 0.954], ["O", 0.6331, 0.4113, 0.4911], ["O", 0.0241, 0.0384, 0.8904], ["O", 0.4057, 0.0126, 0.4833], ["O", 0.782, 0.6134, 0.7134], ["O", 0.0052, 0.4965, 0.5134], ["Mg", 0.0049, 0.9924, 0.9518], ["O", 0.6977, 0.2946, 0.8747], ["Si", 0.8639, 0.9552, 0.5952], ["Si", 0.6275, 0.7061, 0.4578], ["O", 0.9099, 0.4953, 0.7697], ["O", 0.7559, 0.4499, 0.5733], ["Si", 0.5521, 0.5173, 0.5092], ["O", 0.1052, 0.6595, 0.9139], ["O", 0.3117, 0.7869, 0.817], ["O", 0.2179, 0.9682, 0.5887], ["O", 0.3159, 0.1983, 0.4452], ["Si", 0.0552, 0.8296, 0.7333], ["Si", 0.8597, 0.9697, 0.781], ["O", 0.9831, 0.213, 0.9385], ["Si", 0.5925, 0.0385, 0.6963], ["Si", 0.7439, 0.724, 0.6302], ["O", 0.2736, 0.5194, 0.8805], ["O", 0.5724, 0.6265, 0.4235], ["Si", 0.9772, 0.7289, 0.9151], ["O", 0.173, 0.9878, 0.9625], ["O", 0.0981, 0.1051, 0.757], ["O", 0.9061, 0.9056, 0.4157], ["Si", 0.5595, 0.0419, 0.9302], ["O", 0.577, 0.3077, 0.7511], ["O", 0.8825, 0.3834, 0.4169], ["O", 0.0034, 0.3035, 0.7421], ["Mg", 0.6979, 0.1508, 0.6382], ["Si", 0.0103, 0.9374, 0.855], ["O", 0.6918, 0.2122, 0.59], ["Si", 0.1988, 0.0903, 0.6125], ["O", 0.9251, 0.2286, 0.8658], ["Si", 0.4209, 0.8782, 0.4687], ["Si", 0.7011, 0.6235, 0.9173], ["O", 0.7938, 0.3508, 0.7207], ["O", 0.8757, 0.4464, 0.8445]]}, "definitions": "The barrier for holes is the channel's valence edge less the insulator's, and that for electrons is the insulator's conduction edge less the channel's. By our own rule, the glass's valence edge passes over one filled level for every 20 anions, which in oxides usually puts it 0.2 to 0.7 eV under the highest, and with nitrogen can put it further. Its conduction edge passes over up to as many empty levels that are spread over fewer than ten atoms.", "run_times": ["r²SCAN and HSE06 on the channel's crystal in our DFT code (8 atoms): 227 s on 16 vCPUs (AMD EPYC).", "melt, quench and vibrations of the glass with PET-MAD, 6 runs (116 atoms): 1,085 to 1,237 s each on 4 vCPUs (Intel Xeon).", "r²SCAN relaxation of the glass in our DFT code, 6 runs (116 atoms): 180 to 485 s each on 16 vCPUs (AMD EPYC, Intel Xeon).", "levels of the glass in our DFT code, once with HSE06 and twice with dielectric-dependent PBE0, 6 runs (116 atoms): 208 to 313 s each on 16 vCPUs (AMD EPYC).", "melt and quench of the insulator on the channel with PET-MAD, 10 runs (243 atoms): 544 to 1,040 s each on 16 vCPUs (AMD EPYC, Intel Xeon).", "r²SCAN relaxation of the stack in our DFT code, 10 runs (243 atoms): 198 to 669 s each on 16 vCPUs (AMD EPYC, Intel Xeon)."]}